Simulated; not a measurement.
{"formula": "Ag3CuCl4", "space_group": "I-42m", "property": "spin–orbit splittings at the band edges", "method": {"name": "r²SCAN with spin–orbit coupling", "program": "dft", "known_error": "In our tests on 11 semiconductors with no atom heavier than tellurium, r²SCAN's split-off energies were typically 5% under the measured ones (in Carrier and Wei, arXiv:cond-mat/0403409), while its gaps are usually too narrow, and its spin splittings have had only one test against measurement (Sakano et al., arXiv:1205.3005)."}, "notes": ["The bands, and so the gap, were made self-consistent with spin–orbit coupling, with no atom moved.", "Coordinates of k are in the reciprocal axes of the conventional cell.", "The remaining notes are on the crystal's structure and ground state.", "r²SCAN binds monovalent Cu in halides too weakly against divalent Cu and the metal, by 0.3 to 0.5 eV for each Cu atom in our tests against measurement. So it makes the real CuCl, CuBr and CuI unstable, and halides with less Cu too stable.", "r²SCAN+rVV10 puts Cu's and Ag's filled d levels too high, so such a compound's gap is typically 1 to 2 eV too narrow, and can close."], "caution": "Some of these results are doubtful; see the notes after them.", "structure": {"cell": {"a": 6.698, "c": 7.388}, "sites": [["Ag", "2a", 0, 0, 0], ["Ag", "4d", 0, 0.5, 0.25], ["Cu", "2b", 0, 0, 0.5], ["Cl", "8i", 0.2326, 0.2326, 0.3921]], "relaxed_in": "r²SCAN+rVV10", "starting_structure": "a calculated one from the Alexandria database"}, "values": {"r²SCAN_gap_without_the_coupling_eV": 0.64, "r²SCAN_gap_with_the_coupling_eV": 0.63, "valence_top_at": "zone-boundary point k = (0, 0, 1)", "conduction_bottom_at": "Γ", "valence_spin_splitting_meV": 0, "valence_spin_splitting_coefficient_α_eV_Å": "under 0.05", "conduction_spin_splitting_meV": 0, "conduction_spin_splitting_coefficient_α_eV_Å": 0.07}, "ground_state": {"method": "r²SCAN+rVV10", "program": "dft", "energy_above_hull_meV_per_atom": 64, "magnetic_order": "none"}, "notes_on_the_results": {"notes": ["r²SCAN's gap with the coupling, 0.63 eV, is well under HSE06's with spin–orbit coupling, 1.92, which can make the spin splittings many times too large.", "Without the coupling, neither edge is a threefold level that lies clear of the other bands, so no split-off energy is given.", "Spins at the valence edge: the band's two branches lie within 1 meV of each other. Near the zone-boundary point k = (0, 0, 1) they have no splitting that is linear in k, or one with a coefficient under 0.05 eV Å. The fit gives about 0.006, which is too small to be resolved here.", "Spins at the conduction edge: the band's two branches lie within 1 meV of each other. Near Γ they part by 2αk, with a linear coefficient α of 0.07 eV Å across [0 0 1] and next to nothing along it. The spins turn the opposite way to k as k goes round the point, in Dresselhaus's pattern. Their component along any one axis makes up at most 50% of their squared length, with each direction of k weighted by its splitting squared. Rashba's pattern makes up 0% of the spins' squared length, with the same weights.", "The remaining notes are on the crystal's structure and ground state.", "The crystal's relaxation moved far from the starting structure.", "Another structure of this formula, one from Alexandria in space group Pmn2_1, lies 5 meV per atom below the crystal."]}, "run_times": {"this_property": ["r²SCAN single point, 2 runs (8 atoms): 5 s (75 k-points) and 15 s (6×6×6 k-mesh) on 4 vCPUs (Intel Xeon).", "r²SCAN single point with band energies, 3 runs (8 atoms, 5×5×5 k-mesh): from 12 s (bands at 6 k-points) to 30 s (bands at 94 k-points) on 4 vCPUs (Intel Xeon), summing to 55 s.", "r²SCAN+SOC single point with band energies (8 atoms, 5×5×5 k-mesh, with a search for the band edges over many further k-points): 26 s on 16 vCPUs (Intel Xeon).", "Together these used 12 vCPU-minutes."]}}